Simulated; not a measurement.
{"material": "amorphous Al₇₆Hf₂₄ oxide", "nominal_atomic_percent": {"Al": 29.01, "Hf": 9.16, "O": 61.83}, "how_its_cells_were_made": "The learned potential PET-MAD-S 1.6 cooled 6 melts of about 99 atoms (starting temperature 3800 to 4300 K) at 84 to 94 K/ps, with its pressure corrected to DFT's, to 45% of their starting temperature, and then to 300 K in a few ps. VASP, in r²SCAN+rVV10 without spin, then relaxed each glass's atoms and volume at 0 K. Springs kept the hot anions from pairing. So fast a quench leaves more disorder than a real glass has, and the composition may really crystallise or unmix.", "cell": "Number 6 of 6. One cell's values scatter about the glass's.", "atoms_in_the_cell": {"Al": 30, "Hf": 9, "O": 63}, "structure": {"method": "A learned potential's quench, last relaxed in r²SCAN+rVV10 by our DFT code.", "cubic_cell_side_angstrom": 10.544, "positions_angstrom": {"Al": [[0.44, 2.89, 1.03], [8.39, 3.14, 0.06], [1.69, 9.65, 2.0], [8.35, 7.56, 5.46], [9.23, 5.84, 0.61], [7.03, 10.03, 7.12], [5.61, 3.0, 8.84], [2.62, 3.0, 10.03], [6.76, 5.23, 7.86], [0.14, 6.45, 2.72], [5.01, 4.79, 5.55], [2.15, 4.29, 2.6], [8.47, 7.32, 8.36], [0.1, 5.13, 5.2], [2.53, 6.89, 4.28], [5.54, 1.77, 0.57], [8.95, 0.46, 1.7], [7.44, 8.72, 3.11], [7.83, 5.7, 3.66], [0.03, 9.37, 4.05], [4.35, 0.0, 8.12], [4.1, 9.71, 0.72], [10.2, 9.23, 7.38], [6.17, 0.29, 3.88], [3.18, 2.34, 6.95], [8.79, 0.85, 8.83], [5.35, 3.17, 3.38], [6.48, 2.09, 6.46], [3.5, 6.87, 1.43], [6.17, 4.8, 1.37]], "Hf": [[5.2, 7.9, 5.38], [2.38, 5.32, 7.26], [10.07, 4.23, 8.35], [2.85, 1.53, 3.28], [6.97, 9.2, 10.25], [0.98, 7.37, 9.89], [4.78, 6.69, 9.45], [1.49, 0.02, 9.36], [2.47, 10.04, 5.78]], "O": [[8.53, 5.43, 8.03], [7.8, 1.07, 7.4], [5.86, 3.24, 5.09], [9.01, 5.81, 5.01], [0.59, 4.9, 3.51], [3.69, 6.65, 7.75], [5.99, 10.09, 8.57], [6.99, 8.47, 6.29], [3.21, 8.55, 1.83], [3.58, 3.54, 3.36], [9.18, 2.58, 9.06], [6.4, 0.54, 5.59], [0.43, 6.48, 1.05], [4.87, 1.81, 7.55], [3.46, 10.12, 9.62], [9.45, 7.66, 6.87], [0.88, 7.82, 3.55], [0.91, 5.71, 8.63], [1.84, 10.29, 3.78], [3.21, 8.39, 4.86], [5.66, 0.07, 0.79], [1.27, 2.58, 2.63], [3.63, 4.0, 6.33], [7.04, 7.17, 4.14], [7.57, 8.39, 1.4], [4.96, 1.39, 3.3], [1.24, 1.83, 10.3], [0.28, 4.03, 6.53], [9.37, 7.1, 9.86], [2.36, 3.4, 8.32], [5.65, 3.13, 1.62], [4.27, 2.4, 10.02], [8.96, 6.08, 2.38], [6.1, 5.91, 6.37], [7.67, 4.79, 0.45], [2.92, 1.47, 5.35], [2.94, 0.43, 1.55], [8.92, 8.73, 4.23], [4.22, 6.17, 4.74], [4.95, 5.95, 0.98], [1.54, 6.13, 5.6], [1.12, 9.24, 0.32], [0.43, 9.67, 5.8], [2.57, 0.68, 7.63], [6.74, 7.07, 8.83], [2.87, 6.81, 10.32], [10.35, 0.3, 8.23], [5.41, 4.78, 9.06], [6.51, 4.72, 3.14], [9.3, 2.21, 1.36], [2.64, 6.04, 2.69], [6.76, 3.48, 7.52], [5.75, 9.14, 3.79], [1.09, 8.69, 8.31], [6.82, 2.36, 10.04], [8.44, 0.17, 10.52], [2.07, 4.01, 0.81], [7.65, 0.15, 2.89], [10.02, 4.24, 0.07], [5.1, 8.35, 10.53], [4.29, 9.48, 6.68], [10.38, 10.16, 2.4], [8.38, 9.23, 8.4]]}}, "density": {"method": "The volume that VASP's r²SCAN+rVV10 gave after the learned potential's quench.", "known_error": "It was 4% from the measured density (root mean square) in 45 oxide glasses and dense films.", "g_per_cm3": 4.85}, "thermal_conductivity": {"method": "Calculated by the harmonic theory of Allen and Feldman, in r²SCAN+rVV10 without spin, by our plane-wave PAW DFT code. That relaxed the cell's atoms again at its volume, to 0.003 eV/Å, and found its force constants by perturbation theory, at 500 eV and Γ. They were interpolated to 4×4×4 wavevectors, with the long-ranged forces of the Born charges. A mode's diffusivity sums its couplings to the others by the heat flux, and we gave that sum's delta function a Gaussian's standard deviation of 1.4 meV, which is four spacings of the lower half of the modes. The modes have Bose–Einstein statistics, and the structure is frozen at every temperature. Anharmonicity, the long free paths of sound waves, any electrons' heat and a film's interfaces are left out.", "known_error": "It usually reads low, and it failed its check on films. For about 55 bulk oxide glasses at room temperature, it gave a median 0.8 of the measured value, and 0.65 to 1.1 for eight in ten. About a quarter of those were measured as diffusivities, which we multiplied by our own heat capacities. For 19 oxide and nitride films the median was 0.8 too, but that range was 0.5 to 1.6, and it predicted the changes between one laboratory's films no better than assuming none. In–Zn and In–Ga–Zn oxides read 0.45 to 0.75, and no oxide of Hf or Zr could be checked. Other temperatures are nearly unchecked, and the cold values can be much lower still, as Si₃N₄'s was at 100 K.", "at_300_k_w_per_m_k": 1.0, "along_x_y_and_z_at_300_k_w_per_m_k": [0.967, 1.01, 1.03], "by_temperature_w_per_m_k": {"100 K": 0.365, "150 K": 0.584, "200 K": 0.763, "250 K": 0.9, "300 K": 1.0, "400 K": 1.14, "500 K": 1.21, "600 K": 1.26}}, "dielectric_response": {"method": "Perturbation theory in r²SCAN+rVV10 by our DFT code, on a shifted 2×2×2 mesh, with the ions' part from the harmonic modes at Γ. One soft mode can dominate that part in a cell.", "known_error": "These weren't themselves checked against measurements. In 356 oxide cells both constants were a median 2% above those of a method in VASP, whose static constant erred by about 25% against measured oxides. That one was 1.6 to 1.8 times too high for five of nine films with much La or Zr, and only 0.4 to 0.6 of the four highest measured constants, those of Nb₂O₅, SrTa₂O₆, LaLuO₃ and a bismuth borate.", "electronic_dielectric_constant": 3.13, "static_dielectric_constant": 9.66, "mean_born_charges_e": {"Al": 2.84, "Hf": 4.5, "O": -2.0}}, "run_times": ["r²SCAN+rVV10 relaxation, perturbation theory with a field and Allen–Feldman sums in our DFT code (102 atoms): 431 s on 16 vCPUs (AMD EPYC)."]}